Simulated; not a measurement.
{"formula": "SrNi2In", "space_group": "R-3m", "property": "electric field gradients and quadrupole couplings", "method": {"name": "r²SCAN", "program": "our DFT code", "known_error": "In our tests on 74 crystals, 83 quadrupole couplings of various elements lay typically 10% from the measured ones, and within 25% four times in five, though small ones can be far off."}, "notes": ["The gradients are for atoms at rest. Vzz is the tensor's principal value of largest size. A coupling is the size of eQVzz/h, for the isotope's tabulated quadrupole moment Q (Stone, IAEA, INDC(NDS)-0833, 2021).", "Spin–orbit coupling is left out, which can move the gradients at and beside In. In our tests it moved some heavy elements' by next to nothing, and Bi's in Bi₂Se₃ by over half.", "The gradient at Ni is less sure than the known error says. In our repeats of gradients over 0.3 × 10²¹ V/m² that passed our other checks, our DFT code's and VASP's sizes differed by over a quarter at 17 of 48 sites of Ni and 12 of 44 of Ir, against 4% of all others."], "caution": "Some of these results are doubtful; see the notes after them.", "structure": {"cell": {"a": 4.382, "c": 15.689}, "sites": [["Sr", "3a", 0, 0, 0], ["Ni", "6c", 0, 0, 0.1845], ["In", "3b", 0, 0, 0.5]], "relaxed_in": "r²SCAN", "starting_structure": "a calculated one from the Alexandria database"}, "values": {"sites": {"Sr": {"Vzz_1e21_V_per_m2": -8.37, "asymmetry": 0.0, "isotope": "87Sr", "quadrupole_coupling_size_MHz": 61.7, "highest_NQR_line_MHz": 10.3}, "Ni": {"Vzz_1e21_V_per_m2": 3.08, "asymmetry": 0.0, "isotope": "61Ni", "quadrupole_coupling_size_MHz": 12.1, "highest_NQR_line_MHz": 6.03}, "In": {"Vzz_1e21_V_per_m2": 23.1, "asymmetry": 0.0, "Vzz_axis": "along c", "isotope": "115In", "quadrupole_coupling_size_MHz": 432, "highest_NQR_line_MHz": 71.9}}}, "ground_state": {"method": "r²SCAN", "program": "our DFT code", "energy_above_hull_meV_per_atom": 82, "magnetic_order": "none"}, "notes_on_the_results": {"notes": ["By Löwdin's projections, In's p orbital along the axis of Vzz holds 0.82 electrons, and the two across it 0.92 each on average. These counts move charge from anions to cations, so they compare only between sites with like neighbours, and to about 0.03 electron. In our tests an imbalance of under 0.2 electron followed the gradient poorly.", "At Sr and Ni, a coarser mesh of k-points may change the gradient by up to a quarter, or by 0.04 × 10²¹ V/m² where it is small."]}, "run_times": {"this_property": ["Our DFT code, r²SCAN single point with electric field gradients, 2 runs (4 atoms): 10 s (5,324 k-points) and 28 s (16,000 k-points) on 16 vCPUs (AMD EPYC).", "Our DFT code, r²SCAN single point (4 atoms, 2,560 k-points): 26 s on 4 vCPUs (AMD EPYC).", "Together these used 12 vCPU-minutes."]}}